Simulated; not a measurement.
{"material": "amorphous Hf₀.₇Y₀.₃O₁.₃₅N₀.₃₄ on GaN", "family": "amorphous insulators on GaN and silicon carbide", "design": {"channel": "GaN", "host": "Hf", "guest": "Y", "share": 0.3, "nitrogen": 0.2}, "what": "one periodic stack of amorphous Hf₀.₇Y₀.₃O₁.₃₅N₀.₃₄ and GaN(0001), with two interfaces", "formula": "Ga120Hf28Y12H18N136O59", "method": "Quenched from the melt with the learned potential PET-MAD, and partly relaxed in r²SCAN with the channel's inner planes held. The barriers use this stack's line-up, HSE06 edges for the channel, and dielectric-dependent PBE0 edges for the vibrating glass. The channel is two mirrored halves, whose backs are capped with hydrogen and face each other across a gap.", "check_against_measurements": {"summary": "Barriers for holes were compared with 18 photoemission values from three groups, mostly of simple oxides on GaN. A change of insulator within one group's values was 0.63 eV off, against 1.03 eV for predicting no change, but among the metal oxides alone it was hardly better than predicting no change. Barriers for electrons failed the same check (1.6 eV off, no better than no change), and oxynitrides, the interface's own dipole and the other properties are unchecked.", "properties": {"barrier for holes": {"bar": "missed, with an error in a change of 0.63 eV, where 0.5 was allowed and predicting no change gives 1.03", "least_change_taken_as_resolved": "0.65 eV"}}, "failed": {"barrier for electrons": "an error in a change of 1.63 eV, against a bar of 0.50 and 1.60 for predicting no change"}}, "known_limit": "Against 12 measured cases on GaN and SiC, ten of this method's conduction edges were within about 0.8 eV, as often high as low. MgO's was about 3 eV too low, and that of an oxide of Al and Ti 1.5 eV too high. So a change in the barrier for electrons between insulators was no better than predicting none.", "caveats": ["By our own rule, a cell is partly crystallised if its cations' strongest Bragg peak is over half a perfect crystal's. Glassy ones have 0.15 to 0.4 of it, and some lie between.", "The hybrid's gaps of these glasses can miss those of real films by about 2 eV either way. Silica's is 9.9 eV against a measured 8.9 (Afanas'ev and Stesmans, 2000), and MgO's barriers on GaN are 2.3 eV for holes and 0.1 for electrons, against a measured 1.2 and 2.8 (Supardan and colleagues, 2019)."], "against_photoemission": "This very pair wasn't compared. In the check's HfO₂ on GaN, the barrier for holes is 0.31 eV above the median of 2 series of measurements (whose values span 1.3 eV). Nitrogen moves the valence edge, and this design may miss by another amount.", "quench_ps": 13.8, "partly_crystallised": false, "strongest_bragg_peak_of_the_cations": 0.325, "barriers_ev": {"electrons": 1.138, "holes": 0.356}, "r2scan_gap_at_one_k_point_ev": 1.896, "largest_force_left_ev_angstrom": 0.108, "structure_from_learned_potential": {"lattice_angstrom": [[9.567, 5.524, 0.0], [-9.567, 5.524, 0.0], [0.0, 0.0, 45.013]], "sites_fractional": [["Ga", 0.0039, 0.5017, 0.623], ["Ga", 0.1671, 0.8351, 0.6244], ["Ga", 0.0005, 0.0022, 0.6234], ["Ga", 0.1721, 0.3372, 0.6243], ["Ga", 0.3357, 0.6659, 0.6231], ["Ga", 0.3341, 0.1675, 0.6233], ["Ga", 0.5044, 0.5017, 0.6232], ["Ga", 0.6682, 0.8325, 0.621], ["Ga", 0.5006, 0.0002, 0.6213], ["Ga", 0.668, 0.3326, 0.6235], ["Ga", 0.8369, 0.6693, 0.6235], ["Ga", 0.8367, 0.1722, 0.6198], ["N", 0.1691, 0.6694, 0.6097], ["N", 0.3318, 0.0006, 0.6091], ["N", 0.1684, 0.1693, 0.6097], ["N", 0.3367, 0.5017, 0.6087], ["N", 0.5006, 0.8329, 0.6086], ["N", 0.5016, 0.3325, 0.6092], ["N", 0.6711, 0.6672, 0.6084], ["N", 0.8344, 0.0019, 0.6085], ["N", 0.6665, 0.1666, 0.6078], ["N", 0.8355, 0.4995, 0.6097], ["N", 0.0035, 0.8372, 0.6092], ["N", 0.0077, 0.3389, 0.6085], ["Ga", 0.1671, 0.6674, 0.5659], ["Ga", 0.3323, 0.9999, 0.5656], ["Ga", 0.167, 0.1673, 0.566], ["Ga", 0.3337, 0.5001, 0.5657], ["Ga", 0.4997, 0.8329, 0.5652], ["Ga", 0.5002, 0.3331, 0.5658], ["Ga", 0.6673, 0.6662, 0.5654], ["Ga", 0.8338, 0.9999, 0.5652], ["Ga", 0.6663, 0.1669, 0.5649], ["Ga", 0.8335, 0.4998, 0.566], ["Ga", 0.0007, 0.8339, 0.5659], ["Ga", 0.0022, 0.335, 0.5653], ["N", 0.0, 0.5, 0.5514], ["N", 0.1667, 0.8333, 0.5514], ["N", 0.0, 0.0, 0.5514], ["N", 0.1667, 0.3333, 0.5514], ["N", 0.3333, 0.6667, 0.5514], ["N", 0.3333, 0.1667, 0.5514], ["N", 0.5, 0.5, 0.5514], ["N", 0.6667, 0.8333, 0.5514], ["N", 0.5, 0.0, 0.5514], ["N", 0.6667, 0.3333, 0.5514], ["N", 0.8333, 0.6667, 0.5514], ["N", 0.8333, 0.1667, 0.5514], ["Ga", 0.0, 0.5, 0.5079], ["Ga", 0.1667, 0.8333, 0.5079], ["Ga", 0.0, 0.0, 0.5079], ["Ga", 0.1667, 0.3333, 0.5079], ["Ga", 0.3333, 0.6667, 0.5079], ["Ga", 0.3333, 0.1667, 0.5079], ["Ga", 0.5, 0.5, 0.5079], ["Ga", 0.6667, 0.8333, 0.5079], ["Ga", 0.5, 0.0, 0.5079], ["Ga", 0.6667, 0.3333, 0.5079], ["Ga", 0.8333, 0.6667, 0.5079], ["Ga", 0.8333, 0.1667, 0.5079], ["N", 0.1667, 0.6667, 0.4937], ["N", 0.3333, 1.0, 0.4937], ["N", 0.1667, 0.1667, 0.4937], ["N", 0.3333, 0.5, 0.4937], ["N", 0.5, 0.8333, 0.4937], ["N", 0.5, 0.3333, 0.4937], ["N", 0.6667, 0.6667, 0.4937], ["N", 0.8333, 1.0, 0.4937], ["N", 0.6667, 0.1667, 0.4937], ["N", 0.8333, 0.5, 0.4937], ["N", 0.0, 0.8333, 0.4937], ["N", 1.0, 0.3333, 0.4937], ["Ga", 0.1667, 0.6667, 0.4502], ["Ga", 0.3333, 1.0, 0.4502], ["Ga", 0.1667, 0.1667, 0.4502], ["Ga", 0.3333, 0.5, 0.4502], ["Ga", 0.5, 0.8333, 0.4502], ["Ga", 0.5, 0.3333, 0.4502], ["Ga", 0.6667, 0.6667, 0.4502], ["Ga", 0.8333, 1.0, 0.4502], ["Ga", 0.6667, 0.1667, 0.4502], ["Ga", 0.8333, 0.5, 0.4502], ["Ga", 0.0, 0.8333, 0.4502], ["Ga", 1.0, 0.3333, 0.4502], ["N", 0.0, 0.5, 0.436], ["N", 0.1667, 0.8333, 0.436], ["N", 0.0, 0.0, 0.436], ["N", 0.1667, 0.3333, 0.436], ["N", 0.3333, 0.6667, 0.436], ["N", 0.3333, 0.1667, 0.436], ["N", 0.5, 0.5, 0.436], ["N", 0.6667, 0.8333, 0.436], ["N", 0.5, 0.0, 0.436], ["N", 0.6667, 0.3333, 0.436], ["N", 0.8333, 0.6667, 0.436], ["N", 0.8333, 0.1667, 0.436], ["Ga", 0.0, 0.5, 0.3925], ["Ga", 0.1667, 0.8333, 0.3925], ["Ga", 0.0, 0.0, 0.3925], ["Ga", 0.1667, 0.3333, 0.3925], ["Ga", 0.3333, 0.6667, 0.3925], ["Ga", 0.3333, 0.1667, 0.3925], ["Ga", 0.5, 0.5, 0.3925], ["Ga", 0.6667, 0.8333, 0.3925], ["Ga", 0.5, 0.0, 0.3925], ["Ga", 0.6667, 0.3333, 0.3925], ["Ga", 0.8333, 0.6667, 0.3925], ["Ga", 0.8333, 0.1667, 0.3925], ["N", 0.1667, 0.6667, 0.3783], ["N", 0.3333, 1.0, 0.3783], ["N", 0.1667, 0.1667, 0.3783], ["N", 0.3333, 0.5, 0.3783], ["N", 0.5, 0.8333, 0.3783], ["N", 0.5, 0.3333, 0.3783], ["N", 0.6667, 0.6667, 0.3783], ["N", 0.8333, 1.0, 0.3783], ["N", 0.6667, 0.1667, 0.3783], ["N", 0.8333, 0.5, 0.3783], ["N", 0.0, 0.8333, 0.3783], ["N", 1.0, 0.3333, 0.3783], ["H", 0.3333, 1.0, 0.3556], ["H", 0.1667, 0.1667, 0.3556], ["H", 0.3333, 0.5, 0.3556], ["H", 0.5, 0.8333, 0.3556], ["H", 0.6667, 0.6667, 0.3556], ["H", 0.6667, 0.1667, 0.3556], ["H", 0.8333, 0.5, 0.3556], ["H", 0.0, 0.8333, 0.3556], ["H", 1.0, 0.3333, 0.3556], ["Ga", 0.9963, 0.4983, 0.9979], ["Ga", 0.1653, 0.8277, 0.9969], ["Ga", 0.9963, 0.9948, 0.0007], ["Ga", 0.1616, 0.3286, 0.0029], ["Ga", 0.3291, 0.6592, 0.9987], ["Ga", 0.3317, 0.1669, 0.9991], ["Ga", 0.4974, 0.4976, 0.0023], ["Ga", 0.6645, 0.8312, 0.9989], ["Ga", 0.4968, 0.9973, 0.0079], ["Ga", 0.661, 0.3332, 0.9985], ["Ga", 0.8276, 0.6613, 0.9982], ["Ga", 0.8304, 0.1642, 0.0018], ["N", 0.1651, 0.6638, 0.0135], ["N", 0.3289, 0.9969, 0.0138], ["N", 0.1626, 0.1612, 0.0146], ["N", 0.3293, 0.4948, 0.0154], ["N", 0.4973, 0.8296, 0.014], ["N", 0.4955, 0.3292, 0.0149], ["N", 0.6644, 0.666, 0.0143], ["N", 0.8312, 0.9977, 0.0144], ["N", 0.6639, 0.1661, 0.0144], ["N", 0.8289, 0.4975, 0.0142], ["N", 0.9976, 0.8283, 0.013], ["N", 0.9961, 0.3325, 0.0147], ["Ga", 0.1661, 0.6662, 0.0567], ["Ga", 0.3303, 0.9993, 0.058], ["Ga", 0.1662, 0.1657, 0.0579], ["Ga", 0.3331, 0.4997, 0.0583], ["Ga", 0.4998, 0.8307, 0.0582], ["Ga", 0.4997, 0.3325, 0.0578], ["Ga", 0.6675, 0.6668, 0.0575], ["Ga", 0.8333, 0.9994, 0.0577], ["Ga", 0.668, 0.1689, 0.0585], ["Ga", 0.8333, 0.5003, 0.057], ["Ga", 0.9995, 0.8318, 0.0568], ["Ga", 0.9999, 0.3346, 0.0579], ["N", 0.0, 0.5, 0.0719], ["N", 0.1667, 0.8333, 0.0719], ["N", 0.0, 0.0, 0.0719], ["N", 0.1667, 0.3333, 0.0719], ["N", 0.3333, 0.6667, 0.0719], ["N", 0.3333, 0.1667, 0.0719], ["N", 0.5, 0.5, 0.0719], ["N", 0.6667, 0.8333, 0.0719], ["N", 0.5, 0.0, 0.0719], ["N", 0.6667, 0.3333, 0.0719], ["N", 0.8333, 0.6667, 0.0719], ["N", 0.8333, 0.1667, 0.0719], ["Ga", 0.0, 0.5, 0.1154], ["Ga", 0.1667, 0.8333, 0.1154], ["Ga", 0.0, 0.0, 0.1154], ["Ga", 0.1667, 0.3333, 0.1154], ["Ga", 0.3333, 0.6667, 0.1154], ["Ga", 0.3333, 0.1667, 0.1154], ["Ga", 0.5, 0.5, 0.1154], ["Ga", 0.6667, 0.8333, 0.1154], ["Ga", 0.5, 0.0, 0.1154], ["Ga", 0.6667, 0.3333, 0.1154], ["Ga", 0.8333, 0.6667, 0.1154], ["Ga", 0.8333, 0.1667, 0.1154], ["N", 0.1667, 0.6667, 0.1296], ["N", 0.3333, 1.0, 0.1296], ["N", 0.1667, 0.1667, 0.1296], ["N", 0.3333, 0.5, 0.1296], ["N", 0.5, 0.8333, 0.1296], ["N", 0.5, 0.3333, 0.1296], ["N", 0.6667, 0.6667, 0.1296], ["N", 0.8333, 1.0, 0.1296], ["N", 0.6667, 0.1667, 0.1296], ["N", 0.8333, 0.5, 0.1296], ["N", 0.0, 0.8333, 0.1296], ["N", 1.0, 0.3333, 0.1296], ["Ga", 0.1667, 0.6667, 0.1731], ["Ga", 0.3333, 1.0, 0.1731], ["Ga", 0.1667, 0.1667, 0.1731], ["Ga", 0.3333, 0.5, 0.1731], ["Ga", 0.5, 0.8333, 0.1731], ["Ga", 0.5, 0.3333, 0.1731], ["Ga", 0.6667, 0.6667, 0.1731], ["Ga", 0.8333, 1.0, 0.1731], ["Ga", 0.6667, 0.1667, 0.1731], ["Ga", 0.8333, 0.5, 0.1731], ["Ga", 0.0, 0.8333, 0.1731], ["Ga", 1.0, 0.3333, 0.1731], ["N", 0.0, 0.5, 0.1873], ["N", 0.1667, 0.8333, 0.1873], ["N", 0.0, 0.0, 0.1873], ["N", 0.1667, 0.3333, 0.1873], ["N", 0.3333, 0.6667, 0.1873], ["N", 0.3333, 0.1667, 0.1873], ["N", 0.5, 0.5, 0.1873], ["N", 0.6667, 0.8333, 0.1873], ["N", 0.5, 0.0, 0.1873], ["N", 0.6667, 0.3333, 0.1873], ["N", 0.8333, 0.6667, 0.1873], ["N", 0.8333, 0.1667, 0.1873], ["Ga", 0.0, 0.5, 0.2308], ["Ga", 0.1667, 0.8333, 0.2308], ["Ga", 0.0, 0.0, 0.2308], ["Ga", 0.1667, 0.3333, 0.2308], ["Ga", 0.3333, 0.6667, 0.2308], ["Ga", 0.3333, 0.1667, 0.2308], ["Ga", 0.5, 0.5, 0.2308], ["Ga", 0.6667, 0.8333, 0.2308], ["Ga", 0.5, 0.0, 0.2308], ["Ga", 0.6667, 0.3333, 0.2308], ["Ga", 0.8333, 0.6667, 0.2308], ["Ga", 0.8333, 0.1667, 0.2308], ["N", 0.1667, 0.6667, 0.245], ["N", 0.3333, 1.0, 0.245], ["N", 0.1667, 0.1667, 0.245], ["N", 0.3333, 0.5, 0.245], ["N", 0.5, 0.8333, 0.245], ["N", 0.5, 0.3333, 0.245], ["N", 0.6667, 0.6667, 0.245], ["N", 0.8333, 1.0, 0.245], ["N", 0.6667, 0.1667, 0.245], ["N", 0.8333, 0.5, 0.245], ["N", 0.0, 0.8333, 0.245], ["N", 1.0, 0.3333, 0.245], ["H", 0.3333, 1.0, 0.2677], ["H", 0.1667, 0.1667, 0.2677], ["H", 0.3333, 0.5, 0.2677], ["H", 0.5, 0.8333, 0.2677], ["H", 0.6667, 0.6667, 0.2677], ["H", 0.6667, 0.1667, 0.2677], ["H", 0.8333, 0.5, 0.2677], ["H", 0.0, 0.8333, 0.2677], ["H", 1.0, 0.3333, 0.2677], ["O", 0.668, 0.3041, 0.6641], ["N", 0.341, 0.9881, 0.7184], ["O", 0.3571, 0.5216, 0.7863], ["O", 0.1983, 0.3569, 0.6658], ["O", 0.6621, 0.6607, 0.9059], ["N", 0.9731, 0.4963, 0.9566], ["Y", 0.6844, 0.4668, 0.7409], ["Hf", 0.8072, 0.3242, 0.936], ["N", 0.0084, 0.3294, 0.7159], ["Hf", 0.8428, 0.3203, 0.6923], ["O", 0.1764, 0.0075, 0.7598], ["N", 0.8121, 0.661, 0.9552], ["Hf", 0.988, 0.1734, 0.9354], ["O", 0.6766, 0.6588, 0.7189], ["N", 0.3432, 0.637, 0.9582], ["N", 0.193, 0.6786, 0.7188], ["O", 0.8376, 0.009, 0.8471], ["Hf", 0.3188, 0.2285, 0.8791], ["O", 0.4626, 0.1034, 0.7746], ["Hf", 0.1977, 0.8358, 0.7506], ["Y", 0.8586, 0.3214, 0.8052], ["O", 0.5083, 0.3747, 0.779], ["O", 0.9236, 0.9571, 0.7906], ["Hf", 0.1673, 0.0, 0.9351], ["Y", 0.6768, 0.0115, 0.876], ["Hf", 0.7244, 0.9133, 0.8078], ["O", 0.6834, 0.1865, 0.8991], ["Y", 0.1252, 0.0051, 0.6982], ["O", 0.4754, 0.9934, 0.6621], ["N", 0.9933, 0.853, 0.9034], ["Hf", 0.5605, 0.5825, 0.7975], ["O", 0.308, 0.1514, 0.959], ["O", 0.8846, 0.3377, 0.8534], ["O", 0.8543, 0.1958, 0.6601], ["O", 0.2748, 0.0301, 0.8933], ["O", 0.7572, 0.0851, 0.7808], ["O", 0.3335, 0.169, 0.6661], ["N", 0.6759, 0.1446, 0.7109], ["O", 0.2939, 0.5502, 0.9], ["Y", 0.8803, 0.664, 0.8191], ["Y", 0.5018, 0.6177, 0.874], ["Hf", 0.1666, 0.668, 0.8146], ["N", 0.3217, 0.8023, 0.7827], ["O", 0.1363, 0.158, 0.9076], ["O", 0.0179, 0.5032, 0.6662], ["Y", 0.3466, 0.7644, 0.9233], ["O", 0.0287, 0.6466, 0.85], ["Hf", 0.8014, 0.8199, 0.9309], ["O", 0.6694, 0.8315, 0.6625], ["O", 0.7146, 0.447, 0.8302], ["O", 0.1544, 0.3157, 0.9604], ["O", 0.2848, 0.8437, 0.8435], ["O", 0.0129, 0.795, 0.7243], ["Hf", 0.1711, 0.4916, 0.695], ["Hf", 0.4307, 0.9714, 0.8143], ["O", 0.4268, 0.4046, 0.9045], ["O", 0.1407, 0.6917, 0.9016], ["Hf", 0.6379, 0.1265, 0.7546], ["Hf", 0.7224, 0.3442, 0.8709], ["O", 0.3296, 0.091, 0.822], ["Hf", 0.1252, 0.0166, 0.8049], ["O", 0.8497, 0.0085, 0.9061], ["O", 0.0243, 0.8946, 0.8435], ["O", 0.1688, 0.8278, 0.6668], ["N", 0.6152, 0.7682, 0.7752], ["O", 0.9929, 0.9965, 0.9574], ["O", 0.7531, 0.6202, 0.7785], ["Hf", 0.5089, 0.1575, 0.6902], ["O", 0.223, 0.2221, 0.7845], ["Y", 0.8294, 0.8131, 0.7501], ["O", 0.2025, 0.5246, 0.8363], ["Y", 0.8153, 0.02, 0.6861], ["O", 0.044, 0.3088, 0.7935], ["N", 0.5069, 0.5043, 0.6644], ["O", 0.8347, 0.1728, 0.9601], ["Y", 0.0778, 0.4859, 0.8788], ["N", 0.165, 0.8306, 0.9545], ["O", 0.3567, 0.5171, 0.714], ["Hf", 0.5486, 0.67, 0.6897], ["O", 0.5089, 0.2713, 0.8658], ["O", 0.3359, 0.6669, 0.6649], ["O", 0.5041, 0.8138, 0.7129], ["O", 0.6677, 0.7098, 0.832], ["O", 0.9845, 0.5448, 0.796], ["Hf", 0.3621, 0.3486, 0.6891], ["N", 0.1596, 0.1905, 0.8476], ["Hf", 0.9843, 0.6572, 0.9344], ["Y", 0.4001, 0.6857, 0.7538], ["O", 0.8719, 0.679, 0.6631], ["O", 0.6819, 0.8468, 0.9587], ["O", 0.9266, 0.007, 0.7243], ["O", 0.5677, 0.9177, 0.8304], ["O", 0.2163, 0.2101, 0.7223], ["Hf", 0.2209, 0.3623, 0.8161], ["O", 0.0874, 0.8125, 0.7947], ["O", 0.9803, 0.3119, 0.9101], ["O", 0.8483, 0.4905, 0.7114], ["O", 0.9923, 0.0115, 0.6642], ["N", 0.808, 0.4796, 0.9053], ["Hf", 0.3501, 0.833, 0.6912], ["O", 0.6124, 0.1725, 0.8252], ["N", 0.6514, 0.334, 0.957], ["O", 0.4921, 0.4865, 0.9607], ["N", 0.4916, 0.3023, 0.7177], ["Hf", 0.3569, 0.1966, 0.7529], ["Hf", 0.1291, 0.8319, 0.8735], ["Hf", 0.9929, 0.0239, 0.8723], ["O", 0.5182, 0.8156, 0.8918], ["Hf", 0.3221, 0.4669, 0.9387], ["O", 0.7369, 0.3198, 0.7651], ["Y", 0.0408, 0.2033, 0.751], ["Hf", 0.9948, 0.6621, 0.6905], ["O", 0.4326, 0.4319, 0.8341], ["Hf", 0.5166, 0.2863, 0.8195], ["Hf", 0.6412, 0.4861, 0.9333]]}, "structure_after_r2scan": {"lattice_angstrom": [[9.567, 5.524, 0.0], [-9.567, 5.524, 0.0], [0.0, 0.0, 45.013]], "sites_fractional": [["Ga", 0.0034, 0.5005, 0.6233], ["Ga", 0.1669, 0.8342, 0.6247], ["Ga", 0.9994, 0.001, 0.6237], ["Ga", 0.1716, 0.3361, 0.6243], ["Ga", 0.3354, 0.6651, 0.6233], ["Ga", 0.3334, 0.1662, 0.6234], ["Ga", 0.5037, 0.5003, 0.6236], ["Ga", 0.6678, 0.8312, 0.6211], ["Ga", 0.5001, 0.9993, 0.6215], ["Ga", 0.6677, 0.3316, 0.6238], ["Ga", 0.8367, 0.668, 0.6238], ["Ga", 0.8362, 0.1708, 0.6203], ["N", 0.1686, 0.6685, 0.6099], ["N", 0.3315, 0.9995, 0.6091], ["N", 0.1677, 0.1681, 0.6098], ["N", 0.3362, 0.501, 0.6087], ["N", 0.5002, 0.8322, 0.6087], ["N", 0.5013, 0.3312, 0.6093], ["N", 0.671, 0.6662, 0.6085], ["N", 0.8339, 0.0009, 0.6085], ["N", 0.6663, 0.1657, 0.608], ["N", 0.8353, 0.4984, 0.6098], ["N", 0.0032, 0.8363, 0.6093], ["N", 0.0069, 0.3376, 0.6087], ["Ga", 0.167, 0.6673, 0.5661], ["Ga", 0.3323, 0.9999, 0.5658], ["Ga", 0.1669, 0.1672, 0.5661], ["Ga", 0.3337, 0.5001, 0.5658], ["Ga", 0.4997, 0.8329, 0.5654], ["Ga", 0.5002, 0.3331, 0.566], ["Ga", 0.6673, 0.666, 0.5655], ["Ga", 0.8338, 0.9999, 0.5653], ["Ga", 0.6663, 0.1669, 0.5652], ["Ga", 0.8334, 0.4997, 0.5661], ["Ga", 0.0007, 0.8339, 0.5661], ["Ga", 0.0021, 0.3349, 0.5655], ["N", 0.0, 0.5, 0.5514], ["N", 0.1667, 0.8333, 0.5514], ["N", 0.0, 0.0, 0.5514], ["N", 0.1667, 0.3333, 0.5514], ["N", 0.3333, 0.6667, 0.5514], ["N", 0.3333, 0.1667, 0.5514], ["N", 0.5, 0.5, 0.5514], ["N", 0.6667, 0.8333, 0.5514], ["N", 0.5, 0.0, 0.5514], ["N", 0.6667, 0.3333, 0.5514], ["N", 0.8333, 0.6667, 0.5514], ["N", 0.8333, 0.1667, 0.5514], ["Ga", 0.0, 0.5, 0.5079], ["Ga", 0.1667, 0.8333, 0.5079], ["Ga", 0.0, 0.0, 0.5079], ["Ga", 0.1667, 0.3333, 0.5079], ["Ga", 0.3333, 0.6667, 0.5079], ["Ga", 0.3333, 0.1667, 0.5079], ["Ga", 0.5, 0.5, 0.5079], ["Ga", 0.6667, 0.8333, 0.5079], ["Ga", 0.5, 0.0, 0.5079], ["Ga", 0.6667, 0.3333, 0.5079], ["Ga", 0.8333, 0.6667, 0.5079], ["Ga", 0.8333, 0.1667, 0.5079], ["N", 0.1667, 0.6667, 0.4937], ["N", 0.3333, 1.0, 0.4937], ["N", 0.1667, 0.1667, 0.4937], ["N", 0.3333, 0.5, 0.4937], ["N", 0.5, 0.8333, 0.4937], ["N", 0.5, 0.3333, 0.4937], ["N", 0.6667, 0.6667, 0.4937], ["N", 0.8333, 1.0, 0.4937], ["N", 0.6667, 0.1667, 0.4937], ["N", 0.8333, 0.5, 0.4937], ["N", 0.0, 0.8333, 0.4937], ["N", 1.0, 0.3333, 0.4937], ["Ga", 0.1667, 0.6667, 0.4502], ["Ga", 0.3333, 1.0, 0.4502], ["Ga", 0.1667, 0.1667, 0.4502], ["Ga", 0.3333, 0.5, 0.4502], ["Ga", 0.5, 0.8333, 0.4502], ["Ga", 0.5, 0.3333, 0.4502], ["Ga", 0.6667, 0.6667, 0.4502], ["Ga", 0.8333, 1.0, 0.4502], ["Ga", 0.6667, 0.1667, 0.4502], ["Ga", 0.8333, 0.5, 0.4502], ["Ga", 0.0, 0.8333, 0.4502], ["Ga", 1.0, 0.3333, 0.4502], ["N", 0.0, 0.5, 0.436], ["N", 0.1667, 0.8333, 0.436], ["N", 0.0, 0.0, 0.436], ["N", 0.1667, 0.3333, 0.436], ["N", 0.3333, 0.6667, 0.436], ["N", 0.3333, 0.1667, 0.436], ["N", 0.5, 0.5, 0.436], ["N", 0.6667, 0.8333, 0.436], ["N", 0.5, 0.0, 0.436], ["N", 0.6667, 0.3333, 0.436], ["N", 0.8333, 0.6667, 0.436], ["N", 0.8333, 0.1667, 0.436], ["Ga", 0.0, 0.5, 0.3925], ["Ga", 0.1667, 0.8333, 0.3925], ["Ga", 0.0, 0.0, 0.3925], ["Ga", 0.1667, 0.3333, 0.3925], ["Ga", 0.3333, 0.6667, 0.3925], ["Ga", 0.3333, 0.1667, 0.3925], ["Ga", 0.5, 0.5, 0.3925], ["Ga", 0.6667, 0.8333, 0.3925], ["Ga", 0.5, 0.0, 0.3925], ["Ga", 0.6667, 0.3333, 0.3925], ["Ga", 0.8333, 0.6667, 0.3925], ["Ga", 0.8333, 0.1667, 0.3925], ["N", 0.1667, 0.6667, 0.3783], ["N", 0.3333, 1.0, 0.3783], ["N", 0.1667, 0.1667, 0.3783], ["N", 0.3333, 0.5, 0.3783], ["N", 0.5, 0.8333, 0.3783], ["N", 0.5, 0.3333, 0.3783], ["N", 0.6667, 0.6667, 0.3783], ["N", 0.8333, 1.0, 0.3783], ["N", 0.6667, 0.1667, 0.3783], ["N", 0.8333, 0.5, 0.3783], ["N", 0.0, 0.8333, 0.3783], ["N", 1.0, 0.3333, 0.3783], ["H", 0.3333, 1.0, 0.3556], ["H", 0.1667, 0.1667, 0.3556], ["H", 0.3333, 0.5, 0.3556], ["H", 0.5, 0.8333, 0.3556], ["H", 0.6667, 0.6667, 0.3556], ["H", 0.6667, 0.1667, 0.3556], ["H", 0.8333, 0.5, 0.3556], ["H", 0.0, 0.8333, 0.3556], ["H", 1.0, 0.3333, 0.3556], ["Ga", 0.9972, 0.5014, 0.9981], ["Ga", 0.1668, 0.8311, 0.9969], ["Ga", 0.9983, 0.9979, 0.0004], ["Ga", 0.1633, 0.3313, 0.0026], ["Ga", 0.3301, 0.6618, 0.9983], ["Ga", 0.3332, 0.1694, 0.9993], ["Ga", 0.4986, 0.4999, 0.0019], ["Ga", 0.6665, 0.8341, 0.9989], ["Ga", 0.4987, 0.0003, 0.0078], ["Ga", 0.6629, 0.3368, 0.9985], ["Ga", 0.8288, 0.6642, 0.998], ["Ga", 0.8326, 0.1668, 0.0016], ["N", 0.1667, 0.6668, 0.0135], ["N", 0.3309, 0.9998, 0.014], ["N", 0.1641, 0.164, 0.0146], ["N", 0.3309, 0.4974, 0.0152], ["N", 0.4988, 0.8321, 0.0139], ["N", 0.497, 0.3321, 0.0149], ["N", 0.6653, 0.6681, 0.0142], ["N", 0.8332, 0.0005, 0.0144], ["N", 0.6662, 0.1689, 0.0143], ["N", 0.8302, 0.5005, 0.0144], ["N", 0.9989, 0.8313, 0.0131], ["N", 0.9981, 0.335, 0.0147], ["Ga", 0.1663, 0.6665, 0.0566], ["Ga", 0.3303, 0.9995, 0.0579], ["Ga", 0.1662, 0.166, 0.0577], ["Ga", 0.3332, 0.4998, 0.058], ["Ga", 0.4998, 0.8308, 0.0579], ["Ga", 0.4999, 0.333, 0.0577], ["Ga", 0.6675, 0.6669, 0.0573], ["Ga", 0.8336, 0.9997, 0.0576], ["Ga", 0.6684, 0.1693, 0.0583], ["Ga", 0.8333, 0.5007, 0.057], ["Ga", 0.9995, 0.8321, 0.0567], ["Ga", 0.0001, 0.3349, 0.0577], ["N", 0.0, 0.5, 0.0719], ["N", 0.1667, 0.8333, 0.0719], ["N", 0.0, 0.0, 0.0719], ["N", 0.1667, 0.3333, 0.0719], ["N", 0.3333, 0.6667, 0.0719], ["N", 0.3333, 0.1667, 0.0719], ["N", 0.5, 0.5, 0.0719], ["N", 0.6667, 0.8333, 0.0719], ["N", 0.5, 0.0, 0.0719], ["N", 0.6667, 0.3333, 0.0719], ["N", 0.8333, 0.6667, 0.0719], ["N", 0.8333, 0.1667, 0.0719], ["Ga", 0.0, 0.5, 0.1154], ["Ga", 0.1667, 0.8333, 0.1154], ["Ga", 0.0, 0.0, 0.1154], ["Ga", 0.1667, 0.3333, 0.1154], ["Ga", 0.3333, 0.6667, 0.1154], ["Ga", 0.3333, 0.1667, 0.1154], ["Ga", 0.5, 0.5, 0.1154], ["Ga", 0.6667, 0.8333, 0.1154], ["Ga", 0.5, 0.0, 0.1154], ["Ga", 0.6667, 0.3333, 0.1154], ["Ga", 0.8333, 0.6667, 0.1154], ["Ga", 0.8333, 0.1667, 0.1154], ["N", 0.1667, 0.6667, 0.1296], ["N", 0.3333, 1.0, 0.1296], ["N", 0.1667, 0.1667, 0.1296], ["N", 0.3333, 0.5, 0.1296], ["N", 0.5, 0.8333, 0.1296], ["N", 0.5, 0.3333, 0.1296], ["N", 0.6667, 0.6667, 0.1296], ["N", 0.8333, 1.0, 0.1296], ["N", 0.6667, 0.1667, 0.1296], ["N", 0.8333, 0.5, 0.1296], ["N", 0.0, 0.8333, 0.1296], ["N", 1.0, 0.3333, 0.1296], ["Ga", 0.1667, 0.6667, 0.1731], ["Ga", 0.3333, 1.0, 0.1731], ["Ga", 0.1667, 0.1667, 0.1731], ["Ga", 0.3333, 0.5, 0.1731], ["Ga", 0.5, 0.8333, 0.1731], ["Ga", 0.5, 0.3333, 0.1731], ["Ga", 0.6667, 0.6667, 0.1731], ["Ga", 0.8333, 1.0, 0.1731], ["Ga", 0.6667, 0.1667, 0.1731], ["Ga", 0.8333, 0.5, 0.1731], ["Ga", 0.0, 0.8333, 0.1731], ["Ga", 1.0, 0.3333, 0.1731], ["N", 0.0, 0.5, 0.1873], ["N", 0.1667, 0.8333, 0.1873], ["N", 0.0, 0.0, 0.1873], ["N", 0.1667, 0.3333, 0.1873], ["N", 0.3333, 0.6667, 0.1873], ["N", 0.3333, 0.1667, 0.1873], ["N", 0.5, 0.5, 0.1873], ["N", 0.6667, 0.8333, 0.1873], ["N", 0.5, 0.0, 0.1873], ["N", 0.6667, 0.3333, 0.1873], ["N", 0.8333, 0.6667, 0.1873], ["N", 0.8333, 0.1667, 0.1873], ["Ga", 0.0, 0.5, 0.2308], ["Ga", 0.1667, 0.8333, 0.2308], ["Ga", 0.0, 0.0, 0.2308], ["Ga", 0.1667, 0.3333, 0.2308], ["Ga", 0.3333, 0.6667, 0.2308], ["Ga", 0.3333, 0.1667, 0.2308], ["Ga", 0.5, 0.5, 0.2308], ["Ga", 0.6667, 0.8333, 0.2308], ["Ga", 0.5, 0.0, 0.2308], ["Ga", 0.6667, 0.3333, 0.2308], ["Ga", 0.8333, 0.6667, 0.2308], ["Ga", 0.8333, 0.1667, 0.2308], ["N", 0.1667, 0.6667, 0.245], ["N", 0.3333, 1.0, 0.245], ["N", 0.1667, 0.1667, 0.245], ["N", 0.3333, 0.5, 0.245], ["N", 0.5, 0.8333, 0.245], ["N", 0.5, 0.3333, 0.245], ["N", 0.6667, 0.6667, 0.245], ["N", 0.8333, 1.0, 0.245], ["N", 0.6667, 0.1667, 0.245], ["N", 0.8333, 0.5, 0.245], ["N", 0.0, 0.8333, 0.245], ["N", 1.0, 0.3333, 0.245], ["H", 0.3333, 1.0, 0.2677], ["H", 0.1667, 0.1667, 0.2677], ["H", 0.3333, 0.5, 0.2677], ["H", 0.5, 0.8333, 0.2677], ["H", 0.6667, 0.6667, 0.2677], ["H", 0.6667, 0.1667, 0.2677], ["H", 0.8333, 0.5, 0.2677], ["H", 0.0, 0.8333, 0.2677], ["H", 1.0, 0.3333, 0.2677], ["O", 0.6676, 0.3031, 0.6643], ["N", 0.3447, 0.9882, 0.7194], ["O", 0.3578, 0.5182, 0.7862], ["O", 0.1968, 0.3543, 0.6656], ["O", 0.666, 0.6659, 0.9058], ["N", 0.9754, 0.5018, 0.9569], ["Y", 0.6839, 0.4643, 0.7408], ["Hf", 0.81, 0.328, 0.9361], ["N", 0.0095, 0.3297, 0.7162], ["Hf", 0.8435, 0.318, 0.6929], ["O", 0.1751, 0.0044, 0.7602], ["N", 0.8134, 0.6651, 0.9552], ["Hf", 0.9918, 0.178, 0.9349], ["O", 0.6739, 0.6571, 0.7191], ["N", 0.3441, 0.6403, 0.9579], ["N", 0.192, 0.6771, 0.7187], ["O", 0.8379, 0.0079, 0.8471], ["Hf", 0.3223, 0.2351, 0.8777], ["O", 0.4628, 0.1053, 0.7766], ["Hf", 0.1967, 0.8332, 0.7511], ["Y", 0.8583, 0.3197, 0.8053], ["O", 0.5072, 0.3716, 0.7788], ["O", 0.9223, 0.9508, 0.791], ["Hf", 0.1725, 0.0072, 0.9346], ["Y", 0.6802, 0.018, 0.8753], ["Hf", 0.7246, 0.9099, 0.808], ["O", 0.6889, 0.1922, 0.8995], ["Y", 0.1208, 0.0016, 0.6982], ["O", 0.4748, 0.9918, 0.6623], ["N", 0.9958, 0.8569, 0.9038], ["Hf", 0.5604, 0.5771, 0.7978], ["O", 0.3119, 0.1549, 0.9593], ["O", 0.8855, 0.3403, 0.8535], ["O", 0.8507, 0.19, 0.6606], ["O", 0.2753, 0.0347, 0.8924], ["O", 0.7539, 0.0794, 0.7805], ["O", 0.331, 0.1666, 0.6661], ["N", 0.6755, 0.1435, 0.7113], ["O", 0.2979, 0.5573, 0.8997], ["Y", 0.8799, 0.6642, 0.8191], ["Y", 0.5053, 0.6239, 0.8739], ["Hf", 0.1643, 0.6656, 0.8146], ["N", 0.3228, 0.8004, 0.7828], ["O", 0.1412, 0.1651, 0.9073], ["O", 0.0175, 0.5007, 0.6662], ["Y", 0.3496, 0.7683, 0.9225], ["O", 0.0292, 0.6475, 0.85], ["Hf", 0.8042, 0.8249, 0.9307], ["O", 0.666, 0.8277, 0.6623], ["O", 0.7134, 0.4451, 0.8296], ["O", 0.1581, 0.3201, 0.9605], ["O", 0.2857, 0.8405, 0.8441], ["O", 0.012, 0.7929, 0.7243], ["Hf", 0.1709, 0.4896, 0.695], ["Hf", 0.4303, 0.9662, 0.8151], ["O", 0.4307, 0.4114, 0.904], ["O", 0.1418, 0.6954, 0.9016], ["Hf", 0.6335, 0.121, 0.755], ["Hf", 0.7233, 0.3473, 0.871], ["O", 0.3288, 0.088, 0.8233], ["Hf", 0.126, 0.0156, 0.8051], ["O", 0.8532, 0.0147, 0.906], ["O", 0.0238, 0.894, 0.8437], ["O", 0.1686, 0.8275, 0.667], ["N", 0.615, 0.7631, 0.7756], ["O", 0.9976, 0.0027, 0.9575], ["O", 0.7528, 0.6166, 0.7784], ["Hf", 0.5096, 0.1569, 0.6905], ["O", 0.2217, 0.2193, 0.7843], ["Y", 0.8288, 0.8096, 0.7502], ["O", 0.2015, 0.5224, 0.8361], ["Y", 0.8081, 0.0138, 0.687], ["O", 0.0416, 0.3044, 0.7934], ["N", 0.5058, 0.5013, 0.6646], ["O", 0.8397, 0.1791, 0.9602], ["Y", 0.0789, 0.49, 0.8784], ["N", 0.1674, 0.8361, 0.9546], ["O", 0.3557, 0.5141, 0.7138], ["Hf", 0.5462, 0.6669, 0.6898], ["O", 0.5113, 0.271, 0.8657], ["O", 0.3377, 0.6668, 0.6649], ["O", 0.5058, 0.8142, 0.713], ["O", 0.6685, 0.7067, 0.8321], ["O", 0.9841, 0.5427, 0.7959], ["Hf", 0.3599, 0.3448, 0.6892], ["N", 0.1578, 0.1889, 0.8471], ["Hf", 0.9875, 0.6623, 0.9346], ["Y", 0.4029, 0.6836, 0.7542], ["O", 0.8712, 0.6751, 0.6633], ["O", 0.6869, 0.853, 0.959], ["O", 0.9244, 0.0035, 0.7244], ["O", 0.5674, 0.9124, 0.8307], ["O", 0.2143, 0.2064, 0.7223], ["Hf", 0.2197, 0.3598, 0.8157], ["O", 0.0889, 0.8104, 0.7953], ["O", 0.9881, 0.3206, 0.9106], ["O", 0.8486, 0.4882, 0.7117], ["O", 0.9872, 0.0068, 0.6644], ["N", 0.8107, 0.4837, 0.9055], ["Hf", 0.3507, 0.8319, 0.6915], ["O", 0.614, 0.1679, 0.8267], ["N", 0.6542, 0.3391, 0.9572], ["O", 0.4922, 0.4887, 0.9606], ["N", 0.4899, 0.3004, 0.7177], ["Hf", 0.3555, 0.1931, 0.7529], ["Hf", 0.1309, 0.8347, 0.8733], ["Hf", 0.9944, 0.0257, 0.8722], ["O", 0.525, 0.8229, 0.8924], ["Hf", 0.3232, 0.4704, 0.9382], ["O", 0.7316, 0.3139, 0.7656], ["Y", 0.0389, 0.1996, 0.7511], ["Hf", 0.9944, 0.6593, 0.6909], ["O", 0.4295, 0.426, 0.8346], ["Hf", 0.5178, 0.2799, 0.8189], ["Hf", 0.642, 0.4896, 0.9328]]}, "definitions": "The barrier for holes is the channel's valence edge less the insulator's, and that for electrons is the insulator's conduction edge less the channel's. By our own rule, the glass's valence edge passes over one filled level for every 20 anions, which in oxides usually puts it 0.2 to 0.7 eV under the highest, and with nitrogen can put it further. Its conduction edge passes over up to as many empty levels that are spread over fewer than ten atoms.", "run_times": ["r²SCAN and HSE06 on the channel's crystal (4 atoms): 11 s on 16 vCPUs (Intel Xeon).", "melt, quench and vibrations of the glass with PET-MAD, 6 runs (99 atoms): 637 to 1,018 s each on 4 vCPUs (Intel Xeon).", "r²SCAN relaxation of the glass in the DFT code, 6 runs (99 atoms): 242 to 584 s each on 16 vCPUs (Intel Xeon).", "levels of the glass in the DFT code, once with HSE06 and twice with dielectric-dependent PBE0, 6 runs (99 atoms): 622 to 1,097 s each on 16 vCPUs (Intel Xeon).", "melt and quench of the insulator on the channel with PET-MAD, 10 runs (283 atoms): 491 to 1,580 s each on 16 vCPUs (AMD EPYC, Intel Xeon).", "r²SCAN relaxation of the stack in the DFT code, 10 runs (373 atoms): 401 to 989 s each on 16 vCPUs (Intel Xeon)."]}